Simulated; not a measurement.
{"formula": "La2O3", "space_group": "P-3m1", "property": "Seebeck coefficient against doping and temperature", "of": {"carriers": "holes"}, "method": {"name": "Boltzmann equation at a constant relaxation time, on r²SCAN's bands with spin–orbit coupling", "program": "The DFT code and BoltzTraP2 26.3.1", "known_error": "In our only tests with gaps over 1 eV in r²SCAN, on three oxides and TiCoSb, whose gaps reach 2.2 eV, it fell short of all 14 measured coefficients, typically by a third."}, "notes": ["BoltzTraP2 interpolated the bands from 239 k-points that symmetry leaves distinct, and misses further points near the edges by about 1 meV.", "Each mass is that of one parabolic band with as many holes and the same conductivity or Seebeck coefficient.", "The values without an axis are for grains of all orientations side by side.", "While one sign of carrier conducts, the coefficient depends on how the relaxation time changes with energy, and not on its length. The second set of values has scattering in proportion to the density of states, which in doped crystals missed measurements by more, nearly always falling short, and sometimes had the wrong sign.", "Doping only moves the Fermi level in the static crystal's bands, which is crude at 10²¹ per cm³. Phonon drag and polarons are left out, and whether the crystal can be so doped or so heated isn't calculated.", "The remaining notes are on the crystal's structure and ground state.", "The gap in r²SCAN is typically 20 to 30% too narrow, by our tests."], "caution": "Some of these results are doubtful; see the notes after them.", "values": {"net_doping_per_cm3": [1e+18, 1e+19, 1e+20, 1e+21], "seebeck_coefficient_microvolt_per_K": {"300 K": [765, 567, 369, 174], "600 K": [835, 637, 439, 243], "900 K": [878, 680, 482, 285]}, "seebeck_coefficient_with_scattering_by_density_of_states_microvolt_per_K": {"300 K": [729, 531, 334, 146], "600 K": [798, 599, 401, 204], "900 K": [841, 643, 445, 248]}, "seebeck_coefficient_by_axis_microvolt_per_K": {"a": {"300 K": [751, 553, 355, 159], "600 K": [837, 638, 441, 248], "900 K": [893, 695, 497, 302]}, "c": {"300 K": [774, 575, 377, 182], "600 K": [834, 636, 438, 240], "900 K": [870, 671, 473, 275]}}, "conductivity_over_relaxation_time_1e18_per_ohm_m_s": {"300 K": [0.011, 0.11, 1.1, 11], "600 K": [0.0087, 0.087, 0.87, 8.3], "900 K": [0.0068, 0.068, 0.68, 6.6]}, "conductivity_over_relaxation_time_by_axis_1e18_per_ohm_m_s": {"a": {"300 K": [0.0066, 0.066, 0.65, 5.9], "600 K": [0.0047, 0.047, 0.46, 4.4], "900 K": [0.0038, 0.038, 0.38, 3.7]}, "c": {"300 K": [0.021, 0.21, 2.1, 21], "600 K": [0.017, 0.17, 1.7, 16], "900 K": [0.013, 0.13, 1.3, 12]}}, "fermi_level_below_the_valence_band_top_eV": {"300 K": [-0.17, -0.11, -0.05, 0.02], "600 K": [-0.4, -0.28, -0.16, -0.03], "900 K": [-0.64, -0.46, -0.29, -0.1]}, "conductivity_mass_in_electron_masses": {"300 K": [2.5, 2.5, 2.5, 2.6], "600 K": [3.2, 3.2, 3.2, 3.4], "900 K": [4.1, 4.1, 4.1, 4.3]}, "seebeck_mass_in_electron_masses": {"300 K": [8.2, 8.2, 8.1, 7.6], "600 K": [7.1, 7.1, 7.0, 6.9], "900 K": [6.6, 6.6, 6.6, 6.5]}, "highest_power_factor_over_relaxation_time_1e10_W_per_m_K2_s": {"300 K": 33, "600 K": 49, "900 K": 53}, "doping_at_that_power_factor_per_cm3": {"300 K": 1e+21, "600 K": 1e+21, "900 K": 1e+21}, "seebeck_coefficient_at_that_power_factor_microvolt_per_K": {"300 K": 174, "600 K": 243, "900 K": 285}, "gap_of_these_bands_eV": 4.21}, "structure": {"cell": {"a": 3.935, "c": 6.126}, "sites": [["La", "2d", "1/3", "2/3", 0.2461], ["O", "1a", 0, 0, 0], ["O", "2d", "1/3", "2/3", 0.6461]], "relaxed_in": "r²SCAN", "starting_structure": "a calculated one from the Materials Project"}, "ground_state": {"method": "r²SCAN", "program": "dft", "energy_above_hull_meV_per_atom": 0, "magnetic_order": "none"}, "notes_on_the_results": {"notes": ["The bands have a gap of 4.21 eV, against a gap of 4.23 eV without spin–orbit coupling. r²SCAN puts empty f bands too low and filled ones too high, so these results would be unreliable if the narrow f bands of La lay near a band edge, which this calculation doesn't tell.", "Within 0.3 eV of their top, the valence bands have maxima at L (3 valleys), at a point near k = (0.25, 0.25, 0.5) (6 valleys, 0.01 eV lower), at K (2 valleys, 0.12 eV lower), at Γ (one valley, 0.14 eV lower) and further off at other points. Here k is in the reciprocal axes of the conventional cell. Valleys with a barrier of under 15 meV between them count as one.", "The highest power factor is sought among the dopings of 10¹⁷ to 10²¹ per cm³ that give the coefficient the carriers' own sign, and leave the Fermi level within 0.5 eV of the gap. At 300, 600 and 900 K it is still rising at one of those limits."]}, "run_times": {"this_property": ["r²SCAN+SOC single point with band energies, 2 runs (5 atoms, 144 k-points): 12 s (bands at 6 k-points) and 25 s (bands at 54 k-points) on 4 vCPUs (AMD EPYC).", "r²SCAN+SOC single point with band energies (5 atoms, 144 k-points, bands at 219 k-points): 22 s on 16 vCPUs (AMD EPYC).", "BoltzTraP2, band interpolation and Boltzmann transport (5 atoms, 9 bands, 239 irreducible k-points): 8 s on 4 vCPUs (AMD EPYC).", "BoltzTraP2, band interpolation and search for valleys (5 atoms, 9 bands, 239 irreducible k-points): 3 s on 4 vCPUs (AMD EPYC).", "Together these used 9.1 vCPU-minutes."]}}